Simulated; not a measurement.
{"material": "amorphous Si₀.₆Hf₀.₄O₂ on 3C-SiC", "family": "amorphous insulators on silicon, germanium and other cubic channels", "design": {"channel": "3C-SiC", "host": "Si", "guest": "Hf", "share": 0.4, "nitrogen": 0}, "what": "one cell of amorphous Si₀.₆Hf₀.₄O₂", "formula": "Hf14O70Si21", "method": "Quenched from the melt with the learned potential PET-MAD, which also gave the vibrations, and relaxed with its cell in r²SCAN (our DFT code). The gap with vibrations is from one snapshot, so its difference from the gap at rest is noisy. A gap is at Γ. It passes over one filled level for every 20 anions, and up to as many empty ones that are spread over fewer than ten atoms. The optical permittivity is from r²SCAN in VASP.", "check_against_measurements": {"summary": "This method failed its check, against internal photoemission from one group on 12 channels and photoemission from seven groups on silicon. Between channels, a change in the insulator's conduction edge over the channel's valence edge was 0.68 eV off (root mean square), where 0.5 was allowed and predicting no change gives 0.70. A change of insulator was 0.69 eV off for electrons, against 0.64, and 0.87 for holes, against 0.92. Without silica, both were about twice as far off as predicting no change. Against internal photoemission, the conduction edges of insulators other than silica lay 0.5 eV too low on silicon, on average, and 0.5 eV too high on germanium. Barriers for holes were 0.7 eV too high on average, and Al₂O₃'s and HfO₂'s on silicon 0.9 to 2.3 eV too high. Nine of the alloy channels weren't compared, SiGe among them. The channel's gap, which the barrier for electrons subtracts, is unchecked, as are the density, the permittivity and the bonds.", "properties": {}}, "caveats": ["By our own rule, a cell is partly crystallised if its cations' strongest Bragg peak is over half a perfect crystal's. Glassy ones have 0.15 to 0.4 of it, and some lie between.", "The hybrid's gaps of these glasses can miss those of real films by about 2 eV either way. Silica's is 9.9 eV against a measured 8.9 (Afanas'ev and Stesmans, 2000)."], "quench_ps": 13.8, "partly_crystallised": false, "density_g_cm3": 4.402, "optical_permittivity_zz": 2.641, "gap_ev": {"r2scan": 5.438, "hse06": 6.586, "dielectric_dependent_pbe0": 8.659, "dielectric_dependent_pbe0_with_vibrations": 7.984}, "cations": {"Hf": {"anions_around": 5.929, "median_bond_angstrom": 2.085}, "Si": {"anions_around": 4.0, "median_bond_angstrom": 1.623}}, "largest_force_left_ev_angstrom": 0.046, "structure_from_learned_potential": {"lattice_angstrom": [[11.784, 0.0, 0.0], [0.0, 11.784, 0.0], [0.0, 0.0, 11.784]], "sites_fractional": [["O", 0.181, 0.4983, 0.3501], ["Hf", 0.3241, 0.4976, 0.9725], ["Si", 0.389, 0.0415, 0.3487], ["O", 0.4111, 0.435, 0.1377], ["Hf", 0.3139, 0.8374, 0.5214], ["Hf", 0.1623, 0.3191, 0.6896], ["O", 0.0126, 0.943, 0.8867], ["O", 0.3658, 0.1732, 0.0342], ["O", 0.565, 0.1506, 0.9459], ["O", 0.224, 0.3547, 0.0603], ["O", 0.7162, 0.2188, 0.3004], ["O", 0.6734, 0.9024, 0.9622], ["O", 0.7612, 0.1712, 0.7862], ["Si", 0.6047, 0.295, 0.3229], ["O", 0.0066, 0.8007, 0.7162], ["Si", 0.0251, 0.9323, 0.7514], ["Hf", 0.0765, 0.6913, 0.6156], ["Si", 0.1054, 0.3273, 0.9932], ["Hf", 0.8268, 0.6118, 0.7864], ["Hf", 0.4721, 0.2481, 0.8205], ["O", 0.8937, 0.1405, 0.1973], ["O", 0.9075, 0.4149, 0.5074], ["O", 0.374, 0.3626, 0.872], ["O", 0.4689, 0.5767, 0.9942], ["O", 0.5126, 0.2472, 0.2242], ["Hf", 0.3369, 0.2846, 0.1742], ["Si", 0.741, 0.3077, 0.8021], ["O", 0.9309, 0.0065, 0.6843], ["O", 0.359, 0.9668, 0.6439], ["Si", 0.4969, 0.1927, 0.5436], ["O", 0.2088, 0.0077, 0.9737], ["O", 0.5634, 0.2714, 0.4541], ["O", 0.9478, 0.592, 0.8936], ["O", 0.7606, 0.7602, 0.8046], ["O", 0.8169, 0.3805, 0.7098], ["Si", 0.7662, 0.1091, 0.2372], ["O", 0.1289, 0.8052, 0.0169], ["Si", 0.1315, 0.694, 0.0969], ["Si", 0.2699, 0.0444, 0.7208], ["O", 0.1453, 0.7879, 0.4874], ["O", 0.0085, 0.2825, 0.6539], ["O", 0.4133, 0.1171, 0.4617], ["O", 0.5628, 0.6051, 0.1974], ["Si", 0.2535, 0.3984, 0.4112], ["Si", 0.0948, 0.9343, 0.9965], ["O", 0.2623, 0.2976, 0.3203], ["O", 0.5412, 0.6037, 0.4724], ["O", 0.2079, 0.3612, 0.5331], ["O", 0.0194, 0.616, 0.4599], ["Si", 0.9516, 0.5441, 0.0242], ["O", 0.868, 0.1014, 0.9826], ["O", 0.0036, 0.6403, 0.1053], ["O", 0.6823, 0.0807, 0.1254], ["O", 0.328, 0.6747, 0.4408], ["O", 0.4283, 0.9717, 0.0333], ["Si", 0.7301, 0.4536, 0.9863], ["O", 0.5141, 0.995, 0.2956], ["Hf", 0.6468, 0.5935, 0.3442], ["Si", 0.9611, 0.1155, 0.0804], ["O", 0.2245, 0.1655, 0.6828], ["O", 0.3503, 0.106, 0.2336], ["O", 0.9041, 0.6044, 0.6295], ["Si", 0.2803, 0.6056, 0.7047], ["O", 0.0195, 0.4274, 0.0276], ["O", 0.1316, 0.3313, 0.859], ["O", 0.6703, 0.7638, 0.3301], ["O", 0.6334, 0.4253, 0.3148], ["O", 0.1566, 0.5469, 0.6697], ["O", 0.8199, 0.2083, 0.5617], ["O", 0.3831, 0.5603, 0.6254], ["Hf", 0.507, 0.0882, 0.1291], ["Si", 0.5214, 0.5168, 0.1051], ["Si", 0.9005, 0.5513, 0.4976], ["O", 0.6203, 0.4293, 0.0614], ["O", 0.1594, 0.7364, 0.2245], ["O", 0.5844, 0.1037, 0.6102], ["O", 0.6987, 0.932, 0.5525], ["O", 0.6093, 0.334, 0.7864], ["O", 0.2514, 0.7365, 0.6641], ["O", 0.4347, 0.2484, 0.6515], ["O", 0.7593, 0.002, 0.3211], ["O", 0.4912, 0.855, 0.5065], ["O", 0.5464, 0.8252, 0.7713], ["Si", 0.888, 0.3192, 0.6034], ["Hf", 0.7805, 0.0661, 0.6415], ["Hf", 0.7134, 0.0678, 0.9369], ["Si", 0.6651, 0.8515, 0.8363], ["O", 0.8235, 0.5159, 0.066], ["O", 0.6909, 0.9767, 0.7703], ["O", 0.7122, 0.5314, 0.8733], ["O", 0.2998, 0.5885, 0.8344], ["O", 0.7789, 0.3347, 0.9328], ["O", 0.0544, 0.2103, 0.0451], ["Hf", 0.6399, 0.9062, 0.3888], ["Hf", 0.1641, 0.6599, 0.3667], ["O", 0.7991, 0.5883, 0.4207], ["O", 0.3055, 0.9412, 0.3907], ["Hf", 0.5424, 0.936, 0.6442], ["O", 0.0285, 0.9958, 0.0988], ["Si", 0.3363, 0.0511, 0.9718], ["Si", 0.4129, 0.5698, 0.4913], ["O", 0.1589, 0.9638, 0.7268], ["O", 0.3561, 0.0748, 0.8323], ["O", 0.3806, 0.4541, 0.4269], ["O", 0.2166, 0.5992, 0.055]]}, "structure_after_r2scan": {"lattice_angstrom": [[11.901, -0.381, -0.19], [-0.381, 11.952, 0.164], [-0.19, 0.164, 11.178]], "sites_fractional": [["O", 0.1762, 0.4747, 0.3517], ["Hf", 0.3061, 0.4837, 0.9493], ["Si", 0.387, 0.0393, 0.3418], ["O", 0.4173, 0.4327, 0.1129], ["Hf", 0.3052, 0.8383, 0.5168], ["Hf", 0.1837, 0.3113, 0.7132], ["O", 0.0048, 0.9374, 0.8999], ["O", 0.3736, 0.1822, 0.0179], ["O", 0.5723, 0.1481, 0.9531], ["O", 0.223, 0.3574, 0.0661], ["O", 0.7284, 0.2486, 0.3015], ["O", 0.6782, 0.9133, 0.9904], ["O", 0.7625, 0.172, 0.7862], ["Si", 0.6122, 0.3093, 0.3222], ["O", 0.9873, 0.7922, 0.7241], ["Si", 0.0135, 0.925, 0.7578], ["Hf", 0.0651, 0.706, 0.5982], ["Si", 0.0979, 0.3113, 0.0131], ["Hf", 0.853, 0.6516, 0.7899], ["Hf", 0.4671, 0.2434, 0.8298], ["O", 0.8965, 0.1258, 0.2374], ["O", 0.9017, 0.422, 0.4906], ["O", 0.3475, 0.3461, 0.841], ["O", 0.4532, 0.5666, 0.9477], ["O", 0.5203, 0.2516, 0.2204], ["Hf", 0.3458, 0.284, 0.1739], ["Si", 0.7409, 0.3059, 0.794], ["O", 0.9231, 0.998, 0.6856], ["O", 0.3481, 0.9619, 0.6439], ["Si", 0.5062, 0.1835, 0.5428], ["O", 0.1978, 0.0163, 0.9962], ["O", 0.5708, 0.2757, 0.4583], ["O", 0.9677, 0.6025, 0.9034], ["O", 0.7678, 0.7767, 0.8354], ["O", 0.8184, 0.372, 0.6962], ["Si", 0.765, 0.1255, 0.2681], ["O", 0.1225, 0.8063, 0.0361], ["Si", 0.1529, 0.6852, 0.0934], ["Si", 0.2597, 0.0363, 0.7159], ["O", 0.1405, 0.7924, 0.4709], ["O", 0.028, 0.3184, 0.6505], ["O", 0.4168, 0.1129, 0.4578], ["O", 0.5632, 0.6155, 0.1603], ["Si", 0.2671, 0.3964, 0.4193], ["Si", 0.087, 0.9325, 0.0182], ["O", 0.2857, 0.2964, 0.3303], ["O", 0.5414, 0.6299, 0.4629], ["O", 0.2435, 0.3623, 0.5551], ["O", 0.998, 0.63, 0.4311], ["Si", 0.9658, 0.5337, 0.032], ["O", 0.8774, 0.1075, 0.0041], ["O", 0.0341, 0.613, 0.1285], ["O", 0.6873, 0.0897, 0.1463], ["O", 0.3243, 0.6822, 0.4397], ["O", 0.4181, 0.9774, 0.0444], ["Si", 0.7412, 0.4608, 0.973], ["O", 0.5084, 0.9958, 0.2941], ["Hf", 0.6375, 0.6106, 0.3255], ["Si", 0.9639, 0.1065, 0.117], ["O", 0.2152, 0.1546, 0.6775], ["O", 0.3505, 0.1108, 0.2241], ["O", 0.9032, 0.6085, 0.6226], ["Si", 0.2575, 0.5941, 0.6727], ["O", 0.0178, 0.4138, 0.0247], ["O", 0.116, 0.2834, 0.8776], ["O", 0.6692, 0.7812, 0.3169], ["O", 0.6226, 0.4408, 0.3076], ["O", 0.1554, 0.5697, 0.5717], ["O", 0.8463, 0.2039, 0.5572], ["O", 0.3849, 0.5799, 0.6305], ["Hf", 0.5146, 0.0965, 0.1276], ["Si", 0.5202, 0.5228, 0.0679], ["Si", 0.8892, 0.555, 0.4844], ["O", 0.6202, 0.4448, 0.0312], ["O", 0.2115, 0.7067, 0.2225], ["O", 0.5956, 0.0958, 0.6023], ["O", 0.6876, 0.9143, 0.5718], ["O", 0.6083, 0.3258, 0.7836], ["O", 0.2345, 0.7293, 0.6798], ["O", 0.441, 0.2188, 0.6576], ["O", 0.7375, 0.0358, 0.3755], ["O", 0.4816, 0.8582, 0.51], ["O", 0.5496, 0.8231, 0.7946], ["Si", 0.9025, 0.3253, 0.5971], ["Hf", 0.7805, 0.0665, 0.6356], ["Hf", 0.7223, 0.0757, 0.9495], ["Si", 0.6702, 0.8573, 0.861], ["O", 0.8351, 0.5115, 0.0695], ["O", 0.6928, 0.9809, 0.7848], ["O", 0.7417, 0.542, 0.8541], ["O", 0.2266, 0.5091, 0.7824], ["O", 0.7792, 0.3392, 0.931], ["O", 0.0613, 0.2063, 0.1008], ["Hf", 0.6252, 0.9043, 0.3983], ["Hf", 0.1596, 0.6321, 0.3688], ["O", 0.7815, 0.5924, 0.4137], ["O", 0.298, 0.9398, 0.3783], ["Hf", 0.5402, 0.9326, 0.6592], ["O", 0.0222, 0.9861, 0.1257], ["Si", 0.327, 0.0526, 0.9797], ["Si", 0.4156, 0.5892, 0.4892], ["O", 0.1471, 0.9512, 0.7263], ["O", 0.3458, 0.065, 0.8344], ["O", 0.3859, 0.4745, 0.421], ["O", 0.2211, 0.6089, 0.0095]]}, "run_times": ["r²SCAN and HSE06 on the channel's crystal in our DFT code (8 atoms): 9 s on 16 vCPUs (AMD EPYC).", "melt, quench and vibrations of the glass with PET-MAD, 6 runs (105 atoms): 2,410 to 2,754 s each on 4 vCPUs (AMD EPYC).", "r²SCAN relaxation of the glass in our DFT code, 6 runs (105 atoms): 123 to 707 s each on 16 vCPUs (AMD EPYC, Intel Xeon).", "levels of the glass in our DFT code, once with HSE06 and twice with dielectric-dependent PBE0, 6 runs (105 atoms): 325 to 522 s each on 16 vCPUs (AMD EPYC).", "melt and quench of the insulator on the channel with PET-MAD, 10 runs (240 atoms): 622 to 1,269 s each on 16 vCPUs (AMD EPYC, Intel Xeon).", "r²SCAN relaxation of the stack in our DFT code, 10 runs (240 atoms): 90 to 323 s each on 16 vCPUs (AMD EPYC, Intel Xeon)."]}